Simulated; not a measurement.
{"formula": "La2AgZn3Al4", "space_group": "P-4m2", "property": "orbital make-up of the electronic states", "method": {"name": "r²SCAN, with Löwdin's projections of the states", "program": "our DFT code", "known_error": "In our tests on 61 crystals, our DFT code and VASP agreed within 0.05 eV on a centre and 1 point on a share nine times in ten, but another choice of orbitals often changes a share by 10 to 60% of itself, and typically moves a centre by 0.1 eV, or by 0.3 for an early metal's d and 0.7 for a metal's p."}, "notes": ["Our DFT code projects the states on free atoms' orbitals, made orthogonal by Löwdin's method, and our own script averages over energy, so counts and shares are approximate.", "A shell's centre is the mean energy of the middle 80% of its filled states, over all its element's atoms, and its marks are the means around their 10% and 90% points. Its count includes its share of the bonds, so a formally empty shell has one too.", "In our tests against measurement (in arXiv:1505.05245 and arXiv:2007.11150), r²SCAN put the d states of Zn and Cd 1.6 to 3.2 eV too high.", "Energies are from the Fermi level, and states are counted down to −12 eV, or −17 for La 5d, Zn 3d and Al 3p. A shell may have gaps between its marks, so its centre is a mean and needn't be a level. Weight in a distant band can pull a mark far out, and the centre too.", "Densities of states are of both spins, and are converged to about 5%, except beside narrow peaks and in dips. Those at the Fermi level are averaged over about 0.1 eV, so beside a steep edge they take in its tail.", "The rest of the states lies in shells that aren't named, such as most elements' outer s, or in no orbital, as between the atoms. Most metals' empty p shells aren't projected on, so their neighbours' counts and shares take in part of that weight.", "The d shell of La is wide enough to take in part of the neighbours' states, so its weight in the filled states and at the Fermi level can be too high.", "The f shell of La is empty in the free atom, so its count is mixed in from other states, and its weight in the filled states and at the Fermi level depends much on the projection."], "values": {"filled_shells": {"La 5d": {"electrons_per_atom": 2.5, "centre_eV": -1.98, "lower_mark_eV": -6.0, "upper_mark_eV": -0.3}, "La 4f": {"electrons_per_atom": 0.1, "centre_eV": -1.53, "lower_mark_eV": -4.9, "upper_mark_eV": -0.2}, "Ag 4d": {"electrons_per_atom": 9.7, "centre_eV": -5.43, "lower_mark_eV": -6.2, "upper_mark_eV": -4.4}, "Zn 3d": {"electrons_per_atom": 9.9, "centre_eV": -7.5, "lower_mark_eV": -7.7, "upper_mark_eV": -7.2}, "Al 3p": {"electrons_per_atom": 2.6, "centre_eV": -2.57, "lower_mark_eV": -6.7, "upper_mark_eV": -0.6}}, "states_at_the_fermi_level_per_eV_per_atom": 0.34, "mean_states_per_eV_per_atom_in_ranges_from_the_fermi_level": {"−1.5 to 0 eV": 0.54, "−0.3 to 0 eV": 0.38, "0 to 0.3 eV": 0.35, "0 to 1.5 eV": 0.33}, "shares_at_the_fermi_level_percent": {"La 5d": 42, "Al 3p": 37, "La 4f": 4, "Ag 4d": 2, "Zn 3d": 1, "the rest": 15}, "states_at_the_fermi_level_per_eV_per_atom_of_its_element": {"La 5d": 0.71, "La 4f": 0.069, "Ag 4d": 0.066, "Zn 3d": 0.013, "Al 3p": 0.32}}, "structure": {"cell": {"a": 4.337, "c": 10.768}, "sites": [["La", "2g", 0, 0.5, 0.2521], ["Ag", "1a", 0, 0, 0], ["Zn", "1b", 0.5, 0.5, 0], ["Zn", "2g", 0, 0.5, 0.6344], ["Al", "1c", 0.5, 0.5, 0.5], ["Al", "1d", 0, 0, 0.5], ["Al", "2g", 0, 0.5, 0.8687]], "relaxed_in": "r²SCAN", "starting_structure": "a calculated one from the Alexandria database"}, "ground_state": {"method": "r²SCAN", "program": "our DFT code", "energy_above_hull_meV_per_atom": 23, "magnetic_order": "none"}, "notes_on_the_results": {"notes": ["Within 1.5 eV of the Fermi level the density of states, per eV and atom and averaged over about 0.1 eV, is highest (0.71) at −0.75 eV. It stays above half of that from −2.18 to −0.03 eV, which reaches beyond those 1.5 eV. Within 1.5 eV of the Fermi level it is lowest (0.14) at +1.05 eV."]}, "run_times": {"this_property": ["Our DFT code, r²SCAN single point with density of states (10 atoms, 256 k-points, 1,350-point k-mesh for the density of states): 24 s on 16 vCPUs (AMD EPYC)."]}}